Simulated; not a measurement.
{"formula": "LaZn5Ga7", "space_group": "Imm2", "property": "optical response and colour of a metal", "method": {"name": "r²SCAN", "program": "dft", "known_error": "In our tests on 21 metals, its reflectance near 633 nm missed the measured one by 4 percentage points in the median, but by 19 to 28 in copper, TiN and AuAl₂, and in an earlier test by 38 in VN."}, "notes": ["The spectrum is that of independent particles, without local fields or spin–orbit coupling. The free electrons' damping isn't calculated, but taken as 0.1 eV. The transitions between bands are smeared by 0.1 eV, and their lifetimes, which would smooth peaks and dips, are left out.", "A reflectance is a flat surface's at normal incidence, and the colour is that of its mirror reflection in daylight. They and ε are means over polarisations. The film is free-standing and has that mean ε, and the sunlight is AM1.5G. The sphere is far smaller than the wavelength, and a value for a range is a mean over photon energy.", "r²SCAN misplaces the f levels of La, so the transitions from or to them are unreliable.", "The lowest plasmon is taken as the first energy at which ε₁ rises through zero with an ε₂ under 2, or under 5 if that zero is sharp. The strongest peak of energy loss can lie far higher. Over 8 eV ε₁ often grazes zero, so the plasmon can be many eV wide, and another zero could have counted. Its energy hasn't been tested against measurement."], "structure": {"cell": {"a": 5.621, "b": 8.969, "c": 8.982}, "sites": [["La", "2a", 0, 0, 0], ["Zn", "2b", 0, 0.5, 0.2771], ["Zn", "8e", 0.2488, 0.2527, 0.2473], ["Ga", "2a", 0, 0, 0.3531], ["Ga", "2a", 0, 0, 0.6447], ["Ga", "2b", 0, 0.5, 0.7155], ["Ga", "4d", 0, 0.2923, 0.4962], ["Ga", "4d", 0, 0.3534, 0.9973]], "relaxed_in": "r²SCAN", "starting_structure": "a calculated one from the Alexandria database"}, "values": {"unscreened_plasma_energy_of_free_electrons_eV": 6.29, "least_unscreened_plasma_energy_over_polarisations_eV": 6.19, "polarisation_of_plasmon_and_onset": "none, as they are those of the mean ε", "lowest_plasmon_eV": 13.32, "interband_onset_eV": null, "reflectance_percent": {"450 nm": 77, "550 nm": 77, "633 nm": 79, "650 nm": 80}, "permittivity_at_633_nm": {"ε1": -30, "ε2": 30}, "interband_ε2": {"0.5 eV": 203, "0.75 eV": 114, "1 eV": 83, "1.25 eV": 70, "1.5 eV": 47, "2 eV": 28, "3 eV": 14, "5 eV": 3.7}, "plasmonic_quality_−ε1/ε2_at_633_nm": 1.0, "colour_CIELAB": {"L*": 91, "a*": 1, "b*": 1, "C*": 1}, "sunlight_absorbed_by_an_opaque_piece_percent": 19, "daylight_through_a_10_nm_film_percent": 12, "width_of_hyperbolic_range_eV": 0.0, "absorption_of_a_small_sphere_in_water_um2_per_um3": {"400 to 700 nm": 6.9, "700 to 1350 nm": 1.6}, "mean_interband_ε2_from_800_to_2500_nm": 94}, "ground_state": {"method": "r²SCAN", "program": "dft", "energy_above_hull_meV_per_atom": 101, "magnetic_order": "none"}, "notes_on_the_results": {"notes": ["The free electrons' plasma energy is 6.29 eV (6.3 along a, 6.2 along b and 6.4 along c). With the transitions between bands, the lowest plasmon lies at 13.32 eV, where the mean ε₁ rises through zero and ε₂, with the free electrons' part, is 0.35.", "The mean ε₂ of the transitions between bands is already over 1 at 0.3 eV, the lowest energy that is looked at, so no onset is given. A clear window, in which it stays under 1 just above the plasmon, is looked for only where the plasmon lies under 5 eV.", "The absorption of a small sphere of it in water has no strong, clear peak between 0.5 and 5 eV, but rises to 54 μm² per μm³ by 5 eV. The sphere's plasmon needs ε₁ near −3.5 and a small ε₂."]}, "run_times": {"this_property": ["r²SCAN single point with independent-particle optics (13 atoms, 256 k-points, 128-point k-mesh for the optics, 163 bands, k·p interpolation between the k-points): 9.5 min on 4 vCPUs (Intel Xeon)."]}}